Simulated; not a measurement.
{"formula": "CoPd5Se", "space_group": "P4/mmm", "property": "orbital make-up of the electronic states", "method": {"name": "r²SCAN, with Löwdin's projections of the states", "program": "our DFT code", "known_error": "In our tests on 61 crystals, our DFT code and VASP agreed within 0.05 eV on a centre and 1 point on a share nine times in ten, but another choice of orbitals often changes a share by 10 to 60% of itself, and typically moves a centre by 0.1 eV, or by 0.3 for an early metal's d and 0.7 for a metal's p."}, "notes": ["Our DFT code projects the states on free atoms' orbitals, made orthogonal by Löwdin's method, and our own script averages over energy, so counts and shares are approximate.", "A shell's centre is the mean energy of the middle 80% of its filled states, over all its element's atoms, and its marks are the means around their 10% and 90% points. Its count includes its share of the bonds, so a formally empty shell has one too.", "Energies are from the Fermi level, and states are counted down to −12 eV, or −17 for Se 4p. A shell may have gaps between its marks, so its centre is a mean and needn't be a level. Weight in a distant band can pull a mark far out, and the centre too.", "Densities of states are of both spins, and are converged to about 5%, except beside narrow peaks and in dips. Those at the Fermi level are averaged over about 0.1 eV, so beside a steep edge they take in its tail.", "The rest of the states lies in shells that aren't named, such as most elements' outer s, or in no orbital, as between the atoms. Most metals' empty p shells aren't projected on, so their neighbours' counts and shares take in part of that weight.", "These states are calculated without spin–orbit coupling, which would split Se 4p.", "The remaining notes are on the crystal's structure and ground state.", "r²SCAN can give a metal moments that are too large, or that the real one lacks, and can choose the wrong order."], "values": {"filled_shells": {"Co 3d": {"electrons_per_atom": 7.4, "centre_eV": -3.08, "lower_mark_eV": -4.9, "upper_mark_eV": -0.9}, "Pd 4d": {"electrons_per_atom": 9.3, "centre_eV": -2.93, "lower_mark_eV": -5.0, "upper_mark_eV": -1.1}, "Se 4p": {"electrons_per_atom": 4.3, "centre_eV": -5.56, "lower_mark_eV": -7.0, "upper_mark_eV": -1.3}}, "states_at_the_fermi_level_per_eV_per_atom": 0.38, "mean_states_per_eV_per_atom_in_ranges_from_the_fermi_level": {"−1.5 to 0 eV": 0.97, "−0.3 to 0 eV": 0.32, "0 to 0.3 eV": 0.4, "0 to 1.5 eV": 0.6}, "shares_at_the_fermi_level_percent": {"Pd 4d": 60, "Se 4p": 19, "Co 3d": 8, "the rest": 14}, "states_at_the_fermi_level_per_eV_per_atom_of_its_element": {"Co 3d": 0.2, "Pd 4d": 0.32, "Se 4p": 0.51}}, "structure": {"cell": {"a": 3.947, "c": 7.022}, "sites": [["Co", "1a", 0, 0, 0], ["Pd", "1c", 0.5, 0.5, 0], ["Pd", "4i", 0, 0.5, 0.2687], ["Se", "1d", 0.5, 0.5, 0.5]], "relaxed_in": "r²SCAN", "starting_structure": "a calculated one from the Open Quantum Materials Database"}, "ground_state": {"method": "r²SCAN", "program": "our DFT code", "energy_above_hull_meV_per_atom": 15, "magnetic_order": "antiferromagnetic"}, "notes_on_the_results": {"notes": ["Within 1.5 eV of the Fermi level the density of states, per eV and atom and averaged over about 0.1 eV, is highest (1.74) at the lower end of that range. Within 1.5 eV of the Fermi level it is lowest (0.30) at −0.20 eV."]}, "run_times": {"this_property": ["Our DFT code, r²SCAN single point with density of states (14 atoms, 243 k-points, 1,445-point k-mesh for the density of states, spin-polarised): 34 s on 16 vCPUs (AMD EPYC)."]}}